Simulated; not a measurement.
{"formula": "CsBC3ClF9", "space_group": "P2_13", "property": "vacancy", "of": {"defect": "F vacancy", "site": ["F", "12b", 0.0131, 0.7418, 0.9497], "charge": 0}, "method": {"name": "r²SCAN supercell, relaxed in a fixed cell", "program": "dft", "known_error": "In 25 pure metals the vacancy's energy was 0.3 eV from the measured one on average and up to 1.1 eV off, and five vacancies other than O's in compounds with a gap were 0.2 to 1.1 eV too low; no alloy or metallic compound was checked, and of magnetic compounds only two oxides, whose O vacancies were 0.3 and 0.9 eV too high."}, "notes": ["It is in a supercell of 120 atoms that repeats every 13.7 Å.", "In the compound the chemical potential of F is at most its element's, and wherever it is lower, the vacancy costs less by as much.", "Only the neutral defect was calculated, though in a crystal with a gap a charged one may cost less.", "An element's sites are numbered in the order in which the structure lists them.", "The remaining notes are on the crystal's structure and ground state.", "The gap of a halide in r²SCAN is typically 25 to 35% too narrow, by our tests."], "structure": {"cell": {"a": 9.706}, "sites": [["Cs", "4a", 0.0551, 0.0551, 0.0551], ["B", "4a", 0.508, 0.508, 0.508], ["C", "12b", 0.0097, 0.9289, 0.6473], ["Cl", "4a", 0.6198, 0.6198, 0.6198], ["F", "12b", 0.0131, 0.7418, 0.9497], ["F", "12b", 0.0582, 0.3065, 0.8432], ["F", "12b", 0.0961, 0.1969, 0.3614]], "relaxed_in": "r²SCAN", "starting_structure": "a measured one from the Crystallography Open Database"}, "values": {"formation_energy_with_its_atom_put_in_its_element_eV": 4.42, "the_same_with_no_atom_moved_eV": 4.52, "element_as": "F₂ molecules", "change_of_net_moment_muB": 1.0}, "ground_state": {"method": "r²SCAN", "program": "dft", "energy_above_hull_meV_per_atom": 345, "magnetic_order": "none"}, "notes_on_the_results": {"notes": ["Of the sites that DFT relaxed, the cheapest is F1.", "Relaxing moves the nearest atom, C, by 0.05 Å inwards.", "The crystal's gap in r²SCAN is 7.39 eV, and the vacancy leaves 1.0 electrons in it, about 2.5 eV above the valence band, and 1.0 empty states in it, about 5.4 eV above the valence band.", "A learned potential (PET-OMat) gave DFT its first guesses. It also pushed the atoms around this vacancy to look for other minima, and the lowest that it reached in that way led DFT to the same energy as another starting structure. From the undistorted crystal, DFT reached the same energy. Also relaxed: F2, 0.05 eV higher (its largest move is F's 0.18 Å and its highest filled level lies about 2.6 eV above the valence band); F3, 0.05 eV higher (its largest move is F's 0.24 Å and its highest filled level lies about 2.6 eV above the valence band)."]}, "run_times": {"this_property": ["The learned potential PET-OMat, relaxations of a supercell with a vacancy (119 atoms, 3 defect positions): 6.7 min on 16 vCPUs (AMD EPYC).", "r²SCAN relaxation in a fixed cell, 11 runs (4 k-points): from 35 s (119 atoms, 7 steps) to 80 s (119 atoms, spin-polarised, 6 steps) on 16 vCPUs (AMD EPYC), summing to 12 min.", "r²SCAN single point, 16 runs (119 atoms, spin-polarised): from 33 s (4 k-points) to 87 s (2×2×2 k-mesh) on 16 vCPUs, summing to 14 min.", "r²SCAN single point, 2 runs (60 atoms): 23 s (2×2×2 k-mesh) and 24 s (16 k-points) on 4 vCPUs (AMD EPYC).", "Together these used 8.6 vCPU-hours.", "Its runs, timed or not, include those on the perfect crystal, but not any shared ones behind its element's energy."]}}